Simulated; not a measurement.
{"formula": "SnGeVO6", "space_group": "P4_2nm", "property": "electronic permittivity and Born charges", "method": {"name": "HSE06 perturbation theory, with the ions held, on the structure from r²SCAN+U (U = 1 eV on V), in its magnetic order", "program": "dft", "known_error": "In our tests of HSE06 on 15 magnetic insulators, beside four in which it gave no value or didn't finish, the electronic permittivity was typically 6% from the measured one, and no crystal's mean error was much over 10%, except in two compounds of Eu, whose values were 20 and 51% too high."}, "notes": ["The indices and the reflectance, at normal incidence, hold well below the gap and above the vibrations, and the polarisability is by Clausius and Mossotti's relation. A single permittivity is a mean over directions, and the single index and the reflectance follow from the mean electronic permittivity. The principal indices are listed lowest first, and the birefringence is their spread.", "Tensors have x along a and y in the plane of a and b, and a Born tensor is that of the atom at its site's listed position, with a row for each direction of the field. An element's sites are numbered in the structure's order.", "The structure's stability wasn't tested in HSE06.", "The values leave out spin–orbit coupling.", "The remaining notes are on the crystal's structure and ground state.", "r²SCAN+U can choose the wrong magnetic order, or give one to a crystal that really has none.", "A U can give moments to a compound with one d electron that really has none, as it does the metal SrVO₃, and VO₂, whose ions really pair."], "values": {"electronic_permittivity": 4.92, "refractive_index": 2.22, "principal_refractive_indices": [2.181, 2.181, 2.292], "birefringence": 0.111, "reflectance_below_the_gap": 0.143, "electronic_polarisability_Å3_per_formula_unit": 12.6, "electronic_permittivity_tensor": [[4.76, 0, 0], [0, 4.76, 0], [0, 0, 5.25]], "born_charges_e": [{"site": "Sn", "mean": 4.56, "tensor": [[4.47, -0.34, 0], [-0.34, 4.47, 0], [0, 0, 4.74]]}, {"site": "Ge", "mean": 4.68, "tensor": [[4.61, -0.45, 0], [-0.45, 4.61, 0], [0, 0, 4.83]]}, {"site": "V", "mean": 5.65, "tensor": [[5.52, -1.31, 0], [-1.31, 5.52, 0], [0, 0, 5.91]]}, {"site": "O1", "mean": -2.4, "tensor": [[-2.14, -0.69, 0.39], [-0.69, -2.14, 0.39], [0.5, 0.5, -2.91]]}, {"site": "O2", "mean": -2.66, "tensor": [[-2.93, -1.59, 0.11], [-1.59, -2.93, 0.11], [0.07, 0.07, -2.1]]}, {"site": "O3", "mean": -2.39, "tensor": [[-2.22, -0.81, -0.43], [-0.81, -2.22, -0.43], [-0.51, -0.51, -2.73]]}]}, "structure": {"cell": {"a": 4.534, "c": 9.077}, "sites": [["Sn", "2a", 0, 0, 0], ["Ge", "2a", 0, 0, 0.3342], ["V", "2a", 0, 0, 0.6663], ["O", "4c", 0.1835, 0.1835, 0.4981], ["O", "4c", 0.2012, 0.2012, 0.178], ["O", "4c", 0.2051, 0.2051, 0.8273]], "relaxed_in": "r²SCAN+U (U = 1 eV on V)", "starting_structure": "a calculated one from the Alexandria database"}, "ground_state": {"method": "r²SCAN+U", "program": "dft", "energy_above_hull_meV_per_atom": 24, "magnetic_order": "antiferromagnetic"}, "run_times": {"this_property": ["HSE06 single point (18 atoms, 32 k-points, spin-polarised): 2.0 min on 16 vCPUs (AMD EPYC).", "HSE06 DFPT permittivity and Born charges with their ground state (18 atoms, 32 k-points, further k-points of its own for the field's response, spin-polarised): 4.0 min on 32 vCPUs (AMD EPYC).", "Together these used 2.6 vCPU-hours."]}}